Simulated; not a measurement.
{"formula": "SnSbSe3", "space_group": "R3m", "property": "one free layer's structure and bands, and the energy to peel it off the crystal", "method": {"name": "r²SCAN+rVV10", "program": "dft", "known_error": "In our tests its exfoliation energies lay within the wide scatter of measurements for three crystals and 35% under the one measurement for a fourth, and of gapless layers only graphene has been compared, whose work function it put 0.3 eV too low."}, "notes": ["The layer is polar, so its work functions are for its lower face and then its upper one, by the heights in its structure.", "The layer's values leave out spin–orbit coupling.", "The shortest contact between the crystal's layers is Se–Se.", "The layer was relaxed with about 14 Å of vacuum between its images, keeping its symmetry, and wasn't tested for distortions or unstable vibrations. Its cell is converged to about 0.3% by its stress, with any steps made between relaxations in fixed cells.", "The space group and the ground state are the bulk crystal's, as are the sizes of the errors in the later notes, though their warnings about the method hold for the layer too."], "values": {"exfoliation_energy_meV_per_Å2": 21.4, "exfoliation_energy_meV_per_atom": 59, "layer_band_gap_eV": 0.0, "layer_states_at_fermi_level_per_eV_per_atom": 0.49, "layer_work_function_eV": [5.15, 5.24], "layer_step_in_vacuum_level_eV": 0.09, "layer_magnetic_order": "none", "layer_thickness_between_outermost_nuclei_Å": 6.87, "layer_strain_when_freed_percent": -0.6, "layer_spacing_in_the_crystal_Å": 9.58, "shortest_contact_between_layers_Å": 3.58}, "structure": {"free_layer": {"layer_group_in_its_standard_setting": "p3m1", "cell": {"a": 3.963, "b": 3.963, "gamma": 120.0}, "columns": ["element", "x", "y", "height_Å"], "atoms": [["Sn", 0.0, 0.0, 1.935], ["Sb", 0.3333, 0.6667, -1.852], ["Se", 0.0, 0.0, -3.436], ["Se", 0.6667, 0.3333, 0.021], ["Se", 0.3333, 0.6667, 3.436]], "relaxed_in": "r²SCAN+rVV10"}, "bulk_crystal": {"cell": {"a": 3.988, "c": 28.728}, "sites": [["Sn", "3a", 0, 0, 0], ["Sb", "3a", 0, 0, 0.2025], ["Se", "3a", 0, 0, 0.3855], ["Se", "3a", 0, 0, 0.6004], ["Se", "3a", 0, 0, 0.8142]], "relaxed_in": "r²SCAN+rVV10", "starting_structure": "a calculated one, made by putting other elements into a structure from the Materials Project or the Crystallography Open Database and relaxing it with the learned potential PET-OMat"}}, "ground_state": {"method": "r²SCAN+rVV10", "program": "dft", "energy_above_hull_meV_per_atom": 49, "magnetic_order": "none"}, "run_times": {"this_property": ["r²SCAN+rVV10 single point, 6 runs (5 atoms): from 10 s (196 k-points, cell with vacuum) to 91 s (1,372 k-points) on 4 vCPUs, summing to 4.0 min.", "r²SCAN+rVV10 single point (5 atoms, 1,372 k-points): 49 s on 16 vCPUs (Intel Xeon).", "r²SCAN+rVV10 relaxation in a fixed cell, 3 runs (5 atoms, 196 k-points, cell with vacuum): from 5 s (5 steps) to 8 s (4 steps) on 16 vCPUs, summing to 19 s.", "r²SCAN+rVV10 single point with band energies (5 atoms, 196 k-points, bands at 115 k-points, cell with vacuum): 10 s on 16 vCPUs (AMD EPYC).", "Together these used 37 vCPU-minutes."]}}